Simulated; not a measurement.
{"molecule": "AsH2(OSiMe3)", "what": "The cross section and rate for the ionisation of (trimethylsiloxy)arsine by electrons, with its polarisability, in the gas", "formula": "C3H11AsOSi", "ligands": {"OSiMe3": "trimethylsiloxo"}, "about": "Each species is calculated as one molecule in vacuum, in its lowest form found. Molecules are chosen to fill series, and some have never been made.", "series": ["The ions of MH2(OSiMe3), in the gas", "The ions of As(OSiMe3)X2, in the gas", "The ions of AsH2X, in the gas"], "method": {"structure": "The lowest form found of the neutral, a singlet, from starts that the learned potential OrbMol-v2 proposed. It was relaxed in ωB97X-D3(BJ), in PySCF.", "cross_section": "The binary-encounter-Bethe (BEB) model of Kim and Rudd (Phys. Rev. A 50, 3954), a formula with no fitted constant, on the binding and kinetic energies of Hartree–Fock orbitals from PySCF 2.15.1. Those are in def2-TZVP. The level with the largest share (90%) of the orbital that ωB97X-D3(BJ)'s ion lacks is moved to ωB97M-V's vertical ionisation energy, as is any that lies above that, and the others keep Hartree–Fock's energies, which are often too deep. The rates depend strongly on those levels, so they're rougher than the peak. It's the total over all the ions that a collision gives, but leaves out excitation followed by autoionisation. Orbitals of like energies are listed together. Atoms beyond Ne have that basis uncontracted, and SBKJC core potentials, after Huo and Kim (Chem. Phys. Lett. 319, 576). Ionisation from those cores is left out.", "on_G₀W₀'s_levels": "The same sum, on ωB97X-D3(BJ)'s orbitals in that basis, with their binding energies from PySCF's G₀W₀ (density-fitted, by analytic continuation), and with no level moved. Each estimates a band of the photoelectron spectrum, without spin–orbit coupling, though beyond about 20 eV a real band often breaks up into satellites. Levels that DFT puts deeper than 40 eV only keep DFT's energies, and are marked so. A level's make-up is Löwdin's, in the free atoms' orbitals.", "dipole_and_polarisability": "ωB97M-V without its VV10 term, in PySCF, with all electrons in x2c-TZVPPall and diffuse functions. The polarisability is the electronic part alone, from the dipole in small static fields."}, "checks_against_measurements": ["On 13 measured peak cross sections of main-group molecules (etchants, CO2 and halides of Si, Ga, Ge and Sn), BEB on Hartree–Fock's levels is off by a mean of 1.54 Å² (20.6%), and it misses the limits that were set beforehand (20% in values, 50% in their differences, and 85% of those with the right sign). Its mean signed error is -9.8%, and its largest is 3.71 Å². Its differences between related molecules are 38% off, and 10 of the 11 that are clearly not zero have the right sign. On those 13, BEB on G₀W₀'s levels is off by 22.7%, and misses the limits too. On 7 more (alcohols, oxides of nitrogen and C2H2), which are too few to judge, the two are off by 12.5% and 20.6%, or 16.1% and 19.5% with a rough value for SiMe4.", "The rates, and the cross sections away from the peak, aren't checked.", "On 240 measured photoelectron bands up to 20 eV, of 50 small closed-shell molecules with no metal (matched in order), G₀W₀ is off by a mean of 0.24 eV (1.6%) and at most 1.0 eV, which passes the limit of 3% that was set beforehand. On 58 measured first bands of closed shells, many with heavy atoms, G₀W₀ is off by a mean of 0.15 eV (1.3%) and at most 0.5 eV, which passes the limit of 3% that was set beforehand. Radicals' aren't checked.", "On 16 measured polarisabilities (of hydrides, halides, three metallocenes and OsO4), ωB97M-V is off by a mean of 0.31 Å³ (3.6%), which passes the limit of 6% that was set beforehand, as do its trends. It had no case like this one, so this counts as unchecked."], "vertical_ionisation_energy_eV": {"ωB97M-V": 9.76, "PBE0-D3(BJ)": 9.44, "r²SCAN-D4": 9.21, "B2GP-PLYP-D3(BJ)": 9.72, "CCSD(T)": 9.82}, "Hartree–Fock_orbitals_[binding_eV,kinetic_eV,electrons]": [[10.2, 20.1, 2, "moved to the ionisation energy"], [11.4, 33.8, 4], [12.7, 28.1, 2], [14.0, 40.4, 2], [14.3, 29.0, 6], [14.9, 30.1, 2], [15.2, 26.0, 4], [15.7, 31.6, 2], [15.8, 25.2, 2], [18.0, 34.1, 2], [22.6, 20.0, 2], [25.1, 32.9, 4], [26.2, 29.2, 2], [35.6, 68.9, 2], [304.7, 435.9, 6], [559.0, 794.4, 2]], "BEB_cross_section_Å²": {"10 eV": 0.0427, "12 eV": 0.513, "15 eV": 1.92, "20 eV": 5.94, "30 eV": 11.7, "50 eV": 16.3, "70 eV": 17.2, "100 eV": 16.6, "200 eV": 13.0, "500 eV": 7.55, "1000 eV": 4.55}, "its_peak": {"eV": 72, "Å²": 17.2}, "BEB_rate_coefficient_for_Maxwellian_electrons_m³_per_s": {"kT = 2 eV": {"value": 3.3e-16, "with_the_methods'_highest_and_lowest_ionisation_energies": [3.2e-16, 4.1e-16]}, "kT = 3 eV": {"value": 2.9e-15, "with_the_methods'_highest_and_lowest_ionisation_energies": [2.9e-15, 3.3e-15]}, "kT = 5 eV": {"value": 2.1e-14, "with_the_methods'_highest_and_lowest_ionisation_energies": [2.1e-14, 2.2e-14]}, "kT = 10 eV": {"value": 1.1e-13, "with_the_methods'_highest_and_lowest_ionisation_energies": [1.1e-13, 1.2e-13]}}, "on_G₀W₀'s_levels": {"G₀W₀_levels_[binding_eV,kinetic_eV,electrons,make-up]": [[9.9, 25.2, 2, "51% As 4p"], [10.5, 40.1, 2, "45% C 2p, 30% O 2p"], [10.7, 33.6, 2, "61% C 2p"], [11.8, 32.5, 2, "30% H 1s, 26% O 2p"], [12.7, 42.3, 2, "49% O 2p, 23% C 2p"], [13.5, 27.2, 4, "46% C 2p, 38% H 1s"], [13.5, 32.3, 2, "44% C 2p, 25% H 1s"], [14.0, 28.9, 2, "51% C 2p, 31% H 1s"], [14.3, 25.4, 4, "50% C 2p, 32% H 1s"], [14.7, 25.7, 4, "44% C 2p, 25% H 1s"], [16.4, 32.8, 2, "34% O 2p, 21% C 2p"], [20.3, 20.9, 2, "50% As 4s, 23% H 1s"], [22.1, 33.6, 4, "51% C 2s, 37% H 1s"], [23.0, 29.3, 2, "48% C 2s, 32% H 1s"], [30.0, 68.0, 2, "72% O 2s"], [278.8, 435.5, 6, "99% C 1s", "DFT's"], [522.5, 793.8, 2, "100% O 1s", "DFT's"]], "BEB_cross_section_Å²": {"10 eV": 0.00748, "12 eV": 0.639, "15 eV": 2.61, "20 eV": 7.2, "30 eV": 13.5, "50 eV": 18.4, "70 eV": 19.2, "100 eV": 18.4, "200 eV": 14.3, "500 eV": 8.25, "1000 eV": 4.96}, "its_peak": {"eV": 70, "Å²": 19.2}, "BEB_rate_coefficient_for_Maxwellian_electrons_m³_per_s": {"kT = 2 eV": 4.1e-16, "kT = 3 eV": 3.6e-15, "kT = 5 eV": 2.5e-14, "kT = 10 eV": 1.3e-13}, "agreement": "Its first level, at 9.95 eV, is 2% above ωB97M-V's vertical ionisation energy. Its peak is 12% above that on Hartree–Fock's levels, and its rate at kT = 3 eV is 24% above theirs."}, "in_ωB97M-V": {"dipole_moment_D": 1.03, "mean_polarisability_Å³": 14.4}, "atoms_in_ωB97X-D3(BJ)_Å": "As 0.000 0.000 0.000; H 0.314 1.337 0.677; H -1.136 -0.267 0.993; C -2.174 2.950 -0.121; Si -2.376 1.502 -1.284; C -2.701 2.092 -3.021; C -3.768 0.407 -0.691; O -0.968 0.622 -1.354; H -1.315 3.577 -0.409; H -3.077 3.583 -0.145; H -2.024 2.623 0.919; H -2.787 1.240 -3.713; H -3.638 2.670 -3.072; H -1.882 2.737 -3.377; H -3.583 0.026 0.326; H -4.717 0.968 -0.669; H -3.902 -0.458 -1.360", "run_times": ["ωB97X-D3(BJ) relaxations of a neutral species, with its vibrations, and its single points in four functionals and with spin–orbit coupling, and its ions at that structure, its Hartree–Fock orbitals and its dipole in small fields, in PySCF (17 atoms): 712 s on 8 vCPUs (AMD EPYC).", "ωB97X-D3(BJ) single points of a neutral and its cation, with the neutral's Hartree–Fock orbitals and G0W0 levels, in PySCF (17 atoms): 116 s on 4 vCPUs (Intel Xeon)."]}